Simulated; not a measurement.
{"formula": "Cs3Ca2PaO6", "space_group": "C2/m", "property": "Bader charges", "method": {"name": "r²SCAN, with Bader's analysis of the density", "program": "our DFT code", "known_error": "In our tests on over 100 crystals, our DFT code's and VASP's mean charges of an element differed by 0.01 e in the median, and by about 0.3 e at most, in perchlorates, where our DFT code's match a calculation with all the electrons."}, "notes": ["A Bader charge is not an oxidation state: in a salt it's usually smaller, and in an alloy it also counts how the atoms share the space.", "Our own script averages the atoms' charges, and gives any maximum of the density on a bond between two like atoms of a non-metal or metalloid to those atoms.", "The values leave out spin–orbit coupling.", "The remaining notes are on the crystal's structure and ground state.", "Few compounds of Pa have been made, so a missing competing phase is likelier than usual.", "Where empty 5f levels set the gap, that in r²SCAN can be far narrower than a hybrid functional's, and we haven't tested it against measurement.", "With spin–orbit coupling a gap in r²SCAN is usually too narrow, so it needn't be nearer the real one than the gap without."], "values": {"mean_charges_e": {"Cs": 0.79, "Ca": 1.58, "Pa": 2.84, "O": -1.39}, "mean_basin_volumes_Å3": {"Cs": 29.2, "Ca": 12.6, "Pa": 16.1, "O": 16.5}}, "structure": {"cell": {"a": 6.203, "b": 10.747, "c": 7.138, "beta": 106.73}, "sites": [["Cs", "2a", 0, 0, 0], ["Cs", "4g", 0, 0.3297, 0], ["Ca", "4h", 0, 0.1666, 0.5], ["Pa", "2d", 0, 0.5, 0.5], ["O", "4i", 0.2512, 0, 0.6694], ["O", "8j", 0.2085, 0.3475, 0.6665]], "relaxed_in": "r²SCAN", "starting_structure": "a calculated one from the Alexandria database"}, "ground_state": {"method": "r²SCAN", "program": "our DFT code", "energy_above_hull_meV_per_atom": 0, "magnetic_order": "none"}, "run_times": {"this_property": ["Our DFT code, r²SCAN single point with Bader charges (12 atoms, 180 k-points): 39 s on 4 vCPUs (Intel Xeon)."]}}